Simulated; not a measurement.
{"formula": "TbScO3", "space_group": "Pnma", "property": "the gap in a hybrid made for molecules, with unscreened exchange at long range", "method": {"name": "a long-range corrected hybrid, starting from the crystal as relaxed in r²SCAN", "program": "dft", "settings": {"hybrid": "CAM-B3LYP"}, "run_in": "CAM-B3LYP", "as_run": ["The DFT code calculated the crystal as relaxed in r²SCAN, with no atom moved, in CAM-B3LYP, which has 19% exact exchange at short range and 65% at long range, with parameters fitted to molecules."], "in_general": "CAM-B3LYP (Yanai et al., 2004) and LC-ωPBE (Vydrov and Scuseria, 2006) lack a crystal's screening. Spin–orbit coupling and zero-point motion are left out. Allowing for those, in our tests CAM-B3LYP's gaps were 1 to 3 eV too wide in semiconductors and main-group oxides, and LC-ωPBE's 4 to 5, reaching 5 and 7 with partly filled d shells. CAM-B3LYP was within about 1 eV in alkali halides and alkaline-earth fluorides. The DFT code gives the levels and the moments. Our own scripts find the band edges, taking levels between the k-mesh's points from a like hybrid of shorter range.", "caveats": ["The 4f electrons of Tb are held in the core, so these bands lack their levels, some of which may really lie inside a gap.", "Our PAW files hold the 4f electrons of Tb in the core, as those of a trivalent ion, so its 4f moments and levels are left out unless a method treats that shell by name."]}, "notes": ["The DFT code calculated the crystal as relaxed in r²SCAN, with no atom moved, in CAM-B3LYP, which has 19% exact exchange at short range and 65% at long range, with parameters fitted to molecules.", "The 4f electrons of Tb are held in the core, so these bands lack their levels, some of which may really lie inside a gap."], "values": {"band_gap_by_CAM-B3LYP_in_eV": 9.58}, "structure": {"cell": {"a": 5.726, "b": 7.915, "c": 5.434}, "sites": [["Tb", "4c", 0.063, 0.25, 0.4802], ["Sc", "4a", 0, 0, 0], ["O", "4c", 0.4464, 0.25, 0.627], ["O", "8d", 0.1945, 0.5664, 0.6919]], "relaxed_in": "r²SCAN", "starting_structure": "a measured one from the Crystallography Open Database"}, "notes_on_the_results": {"notes": ["Band gap (CAM-B3LYP): 9.58 eV, direct, at Γ. r²SCAN's own gap is 5.07 eV, and direct."]}, "run_times": {"this_calculation": ["CAM-B3LYP single point (20 atoms, 24 k-points): 40 s on 16 vCPUs (AMD EPYC).", "The DFT code, double-range-separated hybrid single point with band energies (20 atoms, 24 k-points, bands at 4 k-points): 88 s on 16 vCPUs (Intel Xeon).", "Together these used 34 vCPU-minutes."]}}